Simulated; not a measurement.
{"formula": "SnGeTe2", "space_group": "R3m", "property": "one free layer's structure and bands, and the energy to peel it off the crystal", "method": {"name": "r²SCAN+rVV10", "program": "dft", "known_error": "In our tests its exfoliation energies lay within the wide scatter of measurements for three crystals and 35% under the one measurement for a fourth, the gaps of 11 monolayers were on average a fifth narrower than tunnelling spectra give on a substrate (which itself narrows them), and the ionisation energies of three dichalcogenides were within 0.15 eV of the usual values on a substrate, so that with the narrow gaps their affinities came out 0.4 to 0.6 eV too large, while wide-gap BN's ionisation energy was 1.5 eV too small."}, "notes": ["Energies are for each Å² that the layer has in the crystal.", "A layer's two faces differ, and the crystal's layers all point one way, so the free layer's energy includes that of the field across it, which the crystal lacks.", "The layer is polar, so its ionisation energies and affinities are for its lower face and then its upper one, by the heights in its structure.", "The layer's values leave out spin–orbit coupling, which can narrow a gap by several tenths of an eV, and move its edges, where they have Te states.", "The layer was relaxed with about 14 Å of vacuum between its images, keeping its symmetry, and wasn't tested for distortions or unstable vibrations. Its cell is converged to about 0.3% by its stress, with any steps made between relaxations in fixed cells.", "The space group and the ground state are the bulk crystal's, as are the sizes of the errors in the later notes, though their warnings about the method hold for the layer too.", "The remaining notes are on the crystal's structure and ground state.", "With spin–orbit coupling a gap in r²SCAN+rVV10 is usually too narrow, so it needn't be nearer the real one than the gap without."], "caution": "Some of these results are doubtful; see the notes after them.", "values": {"exfoliation_energy_meV_per_Å2": 25.8, "exfoliation_energy_meV_per_atom": 98, "exfoliation_energy_from_a_better_stacking_meV_per_Å2": 31.9, "layer_band_gap_eV": 0.55, "layer_gap_is_direct": false, "layer_least_direct_gap_eV": 1.28, "layer_valence_top_at": "a point 0.2 of the way from Γ to K", "layer_conduction_bottom_at": "a point 0.8 of the way from Γ to M", "layer_ionisation_energy_eV": [4.9, 3.91], "layer_electron_affinity_eV": [4.34, 3.35], "layer_step_in_vacuum_level_eV": 0.99, "layer_magnetic_order": "none", "layer_thickness_between_outermost_nuclei_Å": 5.47, "layer_strain_when_freed_percent": -1.6, "layer_spacing_in_the_crystal_Å": 8.24, "shortest_contact_between_layers_Å": 3.77}, "structure": {"free_layer": {"layer_group_in_its_standard_setting": "p3m1", "cell": {"a": 4.118, "b": 4.118, "gamma": 120.0}, "columns": ["element", "x", "y", "height_Å"], "atoms": [["Sn", 0.0, 0.0, 2.734], ["Ge", 0.3333, 0.6667, -1.31], ["Te", 0.0, 0.0, -2.734], ["Te", 0.6667, 0.3333, 1.049]], "relaxed_in": "r²SCAN+rVV10"}, "bulk_crystal": {"cell": {"a": 4.184, "c": 24.708}, "sites": [["Sn", "3a", 0, 0, 0], ["Ge", "3a", 0, 0, 0.1752], ["Te", "3a", 0, 0, 0.5974], ["Te", "3a", 0, 0, 0.7841]], "relaxed_in": "r²SCAN+rVV10", "starting_structure": "a calculated one from the Alexandria database"}}, "ground_state": {"method": "r²SCAN+rVV10", "program": "dft", "energy_above_hull_meV_per_atom": 63, "magnetic_order": "none"}, "notes_on_the_results": {"notes": ["By an estimate from runs of rigid layers, the crystal would gain 6.1 meV/Å² by sliding its layers to another stacking.", "Where the edges lie is less sure than the gap, since other valleys may come close.", "The layer's gap in HSE06 isn't given, since that is set up only for a layer with a gap of its own whose two faces' vacuum levels differ by under 0.5 eV.", "In the DFT code's r²SCAN+rVV10, with no dipole correction, the layer's gap is 0.43 eV with spin–orbit coupling and 0.57 eV without. Without the dipole correction, the field of the layer's images can move both these results, so neither can be set against the 0.55 eV that it has with that correction.", "The gap with spin–orbit coupling isn't given as a value, since its run lacks a dipole correction.", "The shortest contact between the crystal's layers is Sn–Te, which may be partly a chemical bond, unlike those in the van der Waals crystals of our tests.", "The remaining notes are on the crystal's structure and ground state.", "Another structure of this formula, one from Alexandria in space group R-3m, lies 27 meV per atom below the crystal.", "In r²SCAN+rVV10, a gap as narrow as this crystal's is often half the real one, or less."]}, "run_times": {"this_property": ["r²SCAN+rVV10 single point, 9 runs (4 atoms): from 5 s (36 k-points, cell with vacuum) to 22 s (320 k-points) on 4 vCPUs, summing to 1.9 min.", "r²SCAN+rVV10 relaxation in a fixed cell, 3 runs (4 atoms, 64 k-points, cell with vacuum): from 9 s (6 steps) to 10 s (5 steps) on 4 vCPUs (AMD EPYC), summing to 28 s.", "r²SCAN+rVV10 single point with band energies, 10 runs (4 atoms, 64 k-points, cell with vacuum): from 8 s (bands at 25 k-points) to 41 s (bands at 73 k-points) on 4 vCPUs, summing to 3.0 min.", "r²SCAN+rVV10+SOC single point with band energies (4 atoms, 36 k-points, bands at 11 k-points, cell with vacuum): 20 s on 4 vCPUs (AMD EPYC).", "r²SCAN+rVV10+SOC single point with band energies (4 atoms, 36 k-points, with a search for the band edges over many further k-points, cell with vacuum): 13 s on 16 vCPUs (AMD EPYC).", "Together these used 26 vCPU-minutes."]}}